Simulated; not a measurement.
{"series": "Ions by the loss of H from CH₃₋ₙIₙ, in the gas", "what_changes": "the number of H ligands that I replaces, n", "about": "These values are gathered from the members' own records, and the series may have further members that aren't given here. A pair of members is compared in the methods that have both. The methods disagree on it if two put it in opposite orders, each by more than any stated margin, and it's otherwise too close to tell if one is within that margin. Signs are counted likewise. A percentage is null where the mean size is within the margin. Agreement between methods doesn't show that they're right.", "quantities": [{"quantity": "the threshold at 0 K of dissociative attachment, with the electron on what is lost, in eV", "methods_and_checks": ["A threshold is the least energy that an electron has to bring for the parts at rest, with no barrier or resonance calculated, and a negative one means that the step gives out energy. Single points in PySCF, in a triple-zeta basis with diffuse functions (quadruple zeta for CCSD(T)), on ωB97X-D3(BJ) structures, with a shared spin–orbit shift and, unless the value is vertical, zero-point energy. A member may never have been made. Each ion has the lowest form that any start reached. Other isomers weren't searched for, and may lie lower. Thresholds of attachment aren't checked against measurements."], "members": [{"member": "e⁻ + CH3 → CH2 + H⁻", "ωB97M-V": 3.95, "PBE0-D3(BJ)": 4.04, "r²SCAN-D4": 3.94, "B2GP-PLYP-D3(BJ)": 4.16, "CCSD(T)": 3.98}, {"member": "e⁻ + CH2I → CHI + H⁻", "note": "The methods disagree on the spin of CHI: the triplet is lower in PBE0-D3(BJ) and r²SCAN-D4, by up to 0.25 eV. The relaxed CHI is taken as the singlet in every method. In the reference determinant of CCSD(T), CHI is a mixture of spins (⟨S²⟩ is 0.48, against 0.00 for a pure singlet), which makes CCSD(T) less sure.", "ωB97M-V": 3.65, "PBE0-D3(BJ)": 3.97, "r²SCAN-D4": 3.95, "B2GP-PLYP-D3(BJ)": 3.94, "CCSD(T)": 3.67}, {"member": "e⁻ + CHI2 → CI2 + H⁻", "ωB97M-V": 3.17, "PBE0-D3(BJ)": 3.36, "r²SCAN-D4": 3.21, "B2GP-PLYP-D3(BJ)": 3.34, "CCSD(T)": 3.08}], "agreement": {"margin": 0.05, "all methods": {"on_each_member's_sign": {"agree": 3, "disagree": 0}, "on_each_pair's_order": {"agree": 2, "disagree": 0, "too_close_to_tell": 1}}, "PBE0-D3(BJ) against ωB97M-V": {"on_each_member's_sign": {"agree": 3, "disagree": 0}, "on_each_pair's_order": {"agree": 3, "disagree": 0}, "mean_difference": 0.2, "mean_absolute_difference_as_percent_of_the_mean_size": 5.6, "mean_absolute_difference_in_changes_between_members_as_percent_of_their_mean_size": 29.5}, "r²SCAN-D4 against ωB97M-V": {"on_each_member's_sign": {"agree": 3, "disagree": 0}, "on_each_pair's_order": {"agree": 2, "disagree": 0, "too_close_to_tell": 1}, "mean_difference": 0.11, "mean_absolute_difference_as_percent_of_the_mean_size": 3.2, "mean_absolute_difference_in_changes_between_members_as_percent_of_their_mean_size": 39.7}, "B2GP-PLYP-D3(BJ) against ωB97M-V": {"on_each_member's_sign": {"agree": 3, "disagree": 0}, "on_each_pair's_order": {"agree": 3, "disagree": 0}, "mean_difference": 0.223, "mean_absolute_difference_as_percent_of_the_mean_size": 6.2, "mean_absolute_difference_in_changes_between_members_as_percent_of_their_mean_size": 15.4}, "CCSD(T) against ωB97M-V": {"on_each_member's_sign": {"agree": 3, "disagree": 0}, "on_each_pair's_order": {"agree": 3, "disagree": 0}, "mean_difference": -0.0133, "mean_absolute_difference_as_percent_of_the_mean_size": 1.3, "mean_absolute_difference_in_changes_between_members_as_percent_of_their_mean_size": 15.4}}}, {"quantity": "the threshold at 0 K of dissociative ionisation, in eV", "methods_and_checks": ["A threshold is the least energy that an electron has to bring for the parts at rest, with no barrier or resonance calculated, and a negative one means that the step gives out energy. Single points in PySCF, in a triple-zeta basis with diffuse functions (quadruple zeta for CCSD(T)), on ωB97X-D3(BJ) structures, with a shared spin–orbit shift and, unless the value is vertical, zero-point energy. A member may never have been made. Each ion has the lowest form that any start reached. Other isomers weren't searched for, and may lie lower. The check that follows covers only the members that are marked as within it. On 16 measured thresholds of dissociative ionisation (of halomethanes, three hydrides and three carbonyls), ωB97M-V is off by a mean of 0.25 eV (2.1%), which passes the limit of 3% that was set beforehand, as do its trends."], "members": [{"member": "e⁻ + CH3 → CH2⁺ + H + 2 e⁻", "ωB97M-V": 14.99, "PBE0-D3(BJ)": 15.1, "r²SCAN-D4": 15.22, "B2GP-PLYP-D3(BJ)": 14.92, "CCSD(T)": 15.04}, {"member": "e⁻ + CH2I → CHI⁺ + H + 2 e⁻", "ωB97M-V": 13.05, "PBE0-D3(BJ)": 13.02, "r²SCAN-D4": 13.02, "B2GP-PLYP-D3(BJ)": 12.9, "CCSD(T)": 12.91}, {"member": "e⁻ + CHI2 → CI2⁺ + H + 2 e⁻", "ωB97M-V": 12.11, "PBE0-D3(BJ)": 11.95, "r²SCAN-D4": 11.86, "B2GP-PLYP-D3(BJ)": 11.86, "CCSD(T)": 11.95}], "agreement": {"margin": 0.05, "all methods": {"on_each_member's_sign": {"agree": 3, "disagree": 0}, "on_each_pair's_order": {"agree": 3, "disagree": 0}}, "PBE0-D3(BJ) against ωB97M-V": {"on_each_member's_sign": {"agree": 3, "disagree": 0}, "on_each_pair's_order": {"agree": 3, "disagree": 0}, "mean_difference": -0.0267, "mean_absolute_difference_as_percent_of_the_mean_size": 0.7, "mean_absolute_difference_in_changes_between_members_as_percent_of_their_mean_size": 9.4}, "r²SCAN-D4 against ωB97M-V": {"on_each_member's_sign": {"agree": 3, "disagree": 0}, "on_each_pair's_order": {"agree": 3, "disagree": 0}, "mean_difference": -0.0167, "mean_absolute_difference_as_percent_of_the_mean_size": 1.3, "mean_absolute_difference_in_changes_between_members_as_percent_of_their_mean_size": 16.7}, "B2GP-PLYP-D3(BJ) against ωB97M-V": {"on_each_member's_sign": {"agree": 3, "disagree": 0}, "on_each_pair's_order": {"agree": 3, "disagree": 0}, "mean_difference": -0.157, "mean_absolute_difference_as_percent_of_the_mean_size": 1.2, "mean_absolute_difference_in_changes_between_members_as_percent_of_their_mean_size": 6.2}, "CCSD(T) against ωB97M-V": {"on_each_member's_sign": {"agree": 3, "disagree": 0}, "on_each_pair's_order": {"agree": 3, "disagree": 0}, "mean_difference": -0.0833, "mean_absolute_difference_as_percent_of_the_mean_size": 0.9, "mean_absolute_difference_in_changes_between_members_as_percent_of_their_mean_size": 7.3}}}, {"quantity": "the threshold at 0 K of dissociative attachment, with the electron on what remains, in eV", "methods_and_checks": ["A threshold is the least energy that an electron has to bring for the parts at rest, with no barrier or resonance calculated, and a negative one means that the step gives out energy. Single points in PySCF, in a triple-zeta basis with diffuse functions (quadruple zeta for CCSD(T)), on ωB97X-D3(BJ) structures, with a shared spin–orbit shift and, unless the value is vertical, zero-point energy. A member may never have been made. Each ion has the lowest form that any start reached. Other isomers weren't searched for, and may lie lower. Thresholds of attachment aren't checked against measurements."], "members": [{"member": "e⁻ + CH3 → CH2⁻ + H", "ωB97M-V": 4.06, "PBE0-D3(BJ)": 4.08, "r²SCAN-D4": 4.09, "B2GP-PLYP-D3(BJ)": 4.11, "CCSD(T)": 4.07}, {"member": "e⁻ + CH2I → CHI⁻ + H", "ωB97M-V": 2.72, "PBE0-D3(BJ)": 2.71, "r²SCAN-D4": 2.69, "B2GP-PLYP-D3(BJ)": 2.73, "CCSD(T)": 2.68}, {"member": "e⁻ + CHI2 → CI2⁻ + H", "ωB97M-V": 1.72, "PBE0-D3(BJ)": 1.63, "r²SCAN-D4": 1.54, "B2GP-PLYP-D3(BJ)": 1.65, "CCSD(T)": 1.61}], "agreement": {"margin": 0.05, "all methods": {"on_each_member's_sign": {"agree": 3, "disagree": 0}, "on_each_pair's_order": {"agree": 3, "disagree": 0}}, "PBE0-D3(BJ) against ωB97M-V": {"on_each_member's_sign": {"agree": 3, "disagree": 0}, "on_each_pair's_order": {"agree": 3, "disagree": 0}, "mean_difference": -0.0267, "mean_absolute_difference_as_percent_of_the_mean_size": 1.4, "mean_absolute_difference_in_changes_between_members_as_percent_of_their_mean_size": 4.7}, "r²SCAN-D4 against ωB97M-V": {"on_each_member's_sign": {"agree": 3, "disagree": 0}, "on_each_pair's_order": {"agree": 3, "disagree": 0}, "mean_difference": -0.06, "mean_absolute_difference_as_percent_of_the_mean_size": 2.8, "mean_absolute_difference_in_changes_between_members_as_percent_of_their_mean_size": 9.0}, "B2GP-PLYP-D3(BJ) against ωB97M-V": {"on_each_member's_sign": {"agree": 3, "disagree": 0}, "on_each_pair's_order": {"agree": 3, "disagree": 0}, "mean_difference": -0.00333, "mean_absolute_difference_as_percent_of_the_mean_size": 1.5, "mean_absolute_difference_in_changes_between_members_as_percent_of_their_mean_size": 5.1}, "CCSD(T) against ωB97M-V": {"on_each_member's_sign": {"agree": 3, "disagree": 0}, "on_each_pair's_order": {"agree": 3, "disagree": 0}, "mean_difference": -0.0467, "mean_absolute_difference_as_percent_of_the_mean_size": 1.9, "mean_absolute_difference_in_changes_between_members_as_percent_of_their_mean_size": 5.1}}}]}